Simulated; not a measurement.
{"formula": "Tl2CeInCl6", "space_group": "P2_1/c", "property": "Bader charges", "method": {"name": "r²SCAN+U (U = 1 eV on Ce), with Bader's analysis of the density", "program": "our DFT code", "known_error": "In our tests on over 100 crystals, our DFT code's and VASP's mean charges of an element differed by 0.01 e in the median, and by about 0.3 e at most, in perchlorates, where our DFT code's match a calculation with all the electrons."}, "notes": ["A Bader charge is not an oxidation state: in a salt it's usually smaller, and in an alloy it also counts how the atoms share the space.", "Our own script averages the atoms' charges, and gives any maximum of the density on a bond between two like atoms of a non-metal or metalloid to those atoms.", "The values leave out spin–orbit coupling.", "The remaining notes are on the crystal's structure and ground state.", "In our tests on UO₂, CeO₂ and CeF₃, the gap in r²SCAN+U was about 1 to 3 eV too narrow (against the measured gaps in Chen and Kaltsoyannis, J. Phys. Chem. C 126, 11426, 2022; Lukens et al., Chemical Science, 2023; and Itoh et al., Journal of Luminescence, 2009).", "r²SCAN+U can choose the wrong magnetic order, or give one to a crystal that really has none."], "caution": "The crystal's structure or ground state is in some doubt; see the notes after the results.", "values": {"mean_charges_e": {"Tl": 0.77, "Ce": 2.09, "In": 0.82, "Cl": -0.74}, "mean_basin_volumes_Å3": {"Tl": 33.0, "Ce": 20.0, "In": 31.4, "Cl": 34.8}}, "structure": {"cell": {"a": 7.411, "b": 8.334, "c": 12.504, "beta": 121.07}, "sites": [["Tl", "4e", 0.2991, 0.0816, 0.7622], ["Ce", "2a", 0, 0, 0], ["In", "2d", 0.5, 0, 0.5], ["Cl", "4e", 0.0913, 0.0666, 0.2398], ["Cl", "4e", 0.2394, 0.7221, 0.0805], ["Cl", "4e", 0.3581, 0.1642, 0.0454]], "relaxed_in": "r²SCAN+U (U = 1 eV on Ce)", "starting_structure": "a calculated one from the Alexandria database"}, "ground_state": {"method": "r²SCAN+U", "program": "our DFT code", "energy_above_hull_meV_per_atom": 45, "magnetic_order": "ferromagnetic", "kind_of_order_is_decided_in_this_method": false}, "notes_on_the_results": {"notes": ["The remaining notes are on the crystal's structure and ground state.", "The magnetic order is undecided, since the lowest states are too close to rank with confidence. The spins lie 7.4 Å or more apart and hardly couple, so they would be paramagnetic at all but the lowest temperatures."]}, "run_times": {"this_property": ["Our DFT code, r²SCAN+U single point with Bader charges (20 atoms, 60 k-points, spin-polarised): 2.5 min on 16 vCPUs (Intel Xeon)."]}}